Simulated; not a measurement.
{"formula": "Rb2InWF6", "space_group": "Fm-3m", "property": "magnetic ground state among collinear orders", "method": {"name": "r²SCAN+U (U = 3 eV on W)", "program": "dft", "known_error": "On oxides and halides with a U in our tests, it told rightly whether a magnet has a net moment or is an antiferromagnet in 158 of 184, missed measured ordered moments by 0.3 μB on average, and gave an order to 10 of 11 that really have none. Its competing phases and elements may have used any of our builds. Put on one zero, their energies agreed within 0.13 meV per atom in nine of ten, but about one magnetic run in fifty ended in another state."}, "notes": ["The moments are spins alone, and a site's is that within a sphere whose radius is about 0.4 of its atom's shortest bond. That holds only a third to three quarters of a 4d or 5d ion's spin.", "The values with spin–orbit coupling rest on a further run, with no atom moved and the spins started along c. All the others leave it out.", "The gap in r²SCAN+U may be too narrow, but a U on Mo or W can also open a gap in a crystal that is really a metal.", "The magnetic orders were compared without spin–orbit coupling, which is strong on W, and can change which is lowest."], "caution": "Some of these results are doubtful; see the notes after them.", "values": {"magnetic_order": "antiferromagnetic", "kind_of_order_is_decided_in_this_method": false, "net_moment_μB_per_formula_unit": 0.0, "site_moments_μB": {"W": [1.5, -1.5], "F": [0.04, -0.04]}, "with_spin_orbit": {"sizes_of_spin_moments_μB": {"W": 1.48}}, "without_it_on_the_same_k_points": {"sizes_of_spin_moments_μB": {"W": 1.5}}, "list_of_orders": [{"order": "the ground state's order (spins opposed in half of the W–W pairs at 6.54 Å)", "energy_meV_per_magnetic_atom": -0.4}, {"order": "parallel spins", "energy_meV_per_magnetic_atom": 0}, {"order": "spins opposed in 2/3 of the W–W pairs at 6.54 Å", "energy_meV_per_magnetic_atom": 0.1}, {"order": "no moments", "energy_meV_per_magnetic_atom": 3896}]}, "structure": {"cell": {"a": 9.249}, "sites": [["Rb", "8c", 0.25, 0.25, 0.25], ["In", "4a", 0, 0, 0], ["W", "4b", 0.5, 0.5, 0.5], ["F", "24e", 0.2759, 0, 0]], "relaxed_in": "r²SCAN+U (U = 3 eV on W)", "starting_structure": "a calculated one from the Alexandria database"}, "ground_state": {"method": "r²SCAN+U", "program": "dft", "energy_above_hull_meV_per_atom": 173}, "notes_on_the_results": {"notes": ["By their coarse meshes of k-points, the list's energies can be several meV off.", "The lowest orders that were compared lie within 1 meV per magnetic atom of each other, so in this method the crystal would order only below about 10 K, if at all, unless other pairs of spins couple more strongly.", "The lowest calculated mixture of competing phases rests on the fitted energy of W, with which that metal's compounds are usually off by 0.1 eV for each of its atoms, and seldom by over 0.3. Alloys and other metal-rich compounds of W are left out in r²SCAN+U, and one of them might lower the mixture.", "The magnetic order is undecided, since the lowest states are too close to rank with confidence. One of them has a net moment of 3.0 μB per formula unit, and the values are for another. Spins are opposed in half of the W–W pairs at 6.54 Å and in all at 9.25 Å. The spins form alternating (111) layers, 5.3 Å apart. With its spins parallel, the net moment is 3.00 μB per formula unit, which counts the spin outside the spheres too.", "This is the lowest state found from four collinear starts. The list's distances and energies, per W, are from rougher runs with fewer k-points, on the structure relaxed from parallel spins. With the full k-points, and relaxed only where that promised a gain, this state lies 0.4 meV per W below parallel spins. Relaxing this order promised next to no gain, so its structure is the one to which the parallel start relaxed. The gap depends on the order: in r²SCAN+U and on the same k-points, another state, with a net moment of 3.0 μB per formula unit, has a gap that is 0.11 eV narrower. In the list, the state at +3896 is a metal."]}}